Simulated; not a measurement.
{"formula": "Nb2CoAu", "space_group": "P4/mmm", "property": "relaxed structure and formation energy", "method": {"name": "r²SCAN", "program": "our DFT code", "known_error": "On magnetic metals in our tests, it missed measured formation enthalpies by 0.08 eV per atom and volumes by 2% on average. Its competing phases and elements may have used any of our builds. Put on one zero, their energies agreed within 0.13 meV per atom in nine of ten, but about one magnetic run in fifty ended in another state."}, "notes": ["A learned potential took the relaxation's first steps, and DFT finished it. No distortion of lower symmetry was looked for, except any that an order of spins or orbitals brings, so the crystal may be unstable against one.", "The values with spin–orbit coupling rest on a further run, with no atom moved and the spins started along c. All the others leave it out. In our tests on six compounds, our DFT code and VASP differed by 0.01 eV per atom on average in the coupling's effect on the formation energy.", "The hull is built from a list of measured and predicted phases of these elements, in the same method. Most of those were relaxed by a learned potential and then loosely by DFT, which in a few left the potential's cell as it was.", "In our tests the cohesive energies of 22 transition metals missed by 0.4 eV per atom on average, and a compound carries its elements' errors in proportion.", "The states at the Fermi level are averaged over about 0.1 eV.", "The formation energy is relative to bcc Nb, ferromagnetic fcc Co (lower in r²SCAN than its usual form) and fcc Au.", "Our list of phases has no other structure of this formula, so none was compared.", "r²SCAN puts the magnetic metals Cr, Fe and Co too low in energy beside many of their compounds, so one that has been made can seem unstable, most of all where that element is among its competing phases. In our tests, the formation energies of CoSb, Co₂P, Zr₂Co, HfCo₂, FeGe, FeSi and Cr₃Si lay about 0.1 to 0.2 eV per atom above measured ones, but those of Pt's alloys with Cr or Fe (CrPt₃, FePt, FePt₃ and Fe₃Pt) lay about as far below.", "r²SCAN can give a metal moments that are too large, or that the real one lacks, and can choose the wrong order."], "structure": {"cell": {"a": 2.803, "c": 8.059}, "sites": [["Nb", "2g", 0, 0, 0.2206], ["Co", "1c", 0.5, 0.5, 0], ["Au", "1d", 0.5, 0.5, 0.5]], "relaxed_in": "r²SCAN", "before_relaxation": {"source": "a calculated one from the Alexandria database", "space_group": "P4/mmm", "cell": {"a": 2.797, "c": 8.158}, "sites": [["Nb", "2g", 0, 0, 0.2193], ["Co", "1c", 0.5, 0.5, 0], ["Au", "1d", 0.5, 0.5, 0.5]]}}, "values": {"formation_energy_eV_per_atom": -0.129, "energy_above_hull_meV_per_atom": 27, "cohesive_energy_eV_per_atom": 5.38, "band_gap_eV": 0.0, "states_at_fermi_level_per_eV_per_atom": 0.77, "unenhanced_sommerfeld_coefficient_mJ_per_K2_per_mol_of_atoms": 1.81, "density_g_per_cm3": 11.59, "volume_Å3_per_atom": 15.83, "magnetic_order": "antiferromagnetic", "kind_of_order_is_decided_in_this_method": true, "net_moment_μB_per_formula_unit": 0.0, "formation_energy_with_spin_orbit_eV_per_atom": -0.147, "band_gap_with_spin_orbit_eV": 0.0, "states_at_fermi_level_with_spin_orbit_per_eV_per_atom": 0.74, "dimensions_of_bonding": 3, "is_polar": false, "nearest_neighbours_Å": {"Nb–Co": 2.66, "Au–Au": 2.8}, "neighbours": {"Nb": "4 Co at 2.66 Å, 4 Nb at 2.80 Å and 4 Au at 3.00 Å [cuboctahedron]", "Co": "8 Nb at 2.66 Å and 4 Co at 2.80 Å [cuboctahedron]", "Au": "4 Au at 2.80 Å and 8 Nb at 3.00 Å [cuboctahedron]"}, "lowest_mixture_of_other_formulas": [{"formula": "NbCo", "space_group": "Pm-3m", "share_of_atoms": 0.5, "formation_energy_eV_per_atom": -0.127, "structure_is_from": "the Materials Project"}, {"formula": "Nb3Au2", "space_group": "I4/mmm", "share_of_atoms": 0.312, "formation_energy_eV_per_atom": -0.193, "structure_is_from": "the Materials Project"}, {"formula": "NbAu2", "space_group": "P6/mmm", "share_of_atoms": 0.188, "formation_energy_eV_per_atom": -0.168, "structure_is_from": "the Materials Project"}], "energy_above_that_mixture_meV_per_atom": 27}, "run_times": {"relaxation_and_ground_state": ["The learned potential PET-OMat, first guess at the structure, which DFT may not use (4 atoms): 12 s on 4 vCPUs (AMD EPYC).", "Our DFT code, r²SCAN single point, 21 runs: from 7 s (4 atoms, 128 k-points, spin-polarised) to 31 s (16 atoms, 144 k-points, spin-polarised, light settings) on 4 vCPUs (AMD EPYC), summing to 4.8 min.", "Our DFT code, r²SCAN single point, 6 runs (spin-polarised): from 13 s (16 atoms, 144 k-points, light settings) to 39 s (16 atoms, 1,024 k-points) on 16 vCPUs (AMD EPYC), summing to 2.1 min.", "Our DFT code, r²SCAN relaxation (4 atoms, 588 k-points, spin-polarised, 9 steps): 33 s on 4 vCPUs (AMD EPYC).", "Our DFT code, r²SCAN relaxation, 5 runs (spin-polarised): from 18 s (8 atoms, 400 k-points, 8 steps) to 39 s (16 atoms, 243 k-points, 7 steps) on 16 vCPUs (AMD EPYC), summing to 2.2 min.", "Our DFT code, r²SCAN single point with band energies (8 atoms, 2,048 k-points, bands at 157 k-points, spin-polarised): 27 s on 16 vCPUs (AMD EPYC).", "Our DFT code, r²SCAN single point with density of states (8 atoms, 144 k-points, 1,152-point k-mesh for the density of states, spin-polarised): 11 s on 16 vCPUs (AMD EPYC).", "Our DFT code, r²SCAN+SOC single point with density of states (8 atoms, 144 k-points, 1,152-point k-mesh for the density of states): 25 s on 16 vCPUs (AMD EPYC).", "Together these used 1.8 vCPU-hours."]}}